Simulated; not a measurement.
{"formula": "Hf2MnPt", "space_group": "P4/mmm", "property": "relaxed structure and formation energy", "method": {"name": "r²SCAN", "program": "dft", "known_error": "On magnetic metals in our tests, it missed measured formation enthalpies by 0.08 eV per atom and volumes by 2% on average. Its competing phases and elements may have used any of our builds. Put on one zero, their energies agreed within 0.13 meV per atom in nine of ten, but about one magnetic run in fifty ended in another state."}, "notes": ["A learned potential took the relaxation's first steps, and DFT finished it. No distortion of lower symmetry was looked for, except any that an order of spins or orbitals brings, so the crystal may be unstable against one.", "The values with spin–orbit coupling rest on a further run, with no atom moved and the spins started along c. All the others leave it out.", "The hull is built from a list of measured and predicted phases of these elements, in the same method. Most of those were relaxed by a learned potential and then loosely by DFT, which in a few left the potential's cell as it was.", "In our tests the cohesive energies of 22 transition metals missed by 0.4 eV per atom on average, and a compound carries its elements' errors in proportion.", "The states at the Fermi level are averaged over about 0.1 eV.", "The formation energy is relative to hcp Hf, antiferromagnetic δ-Mn (lower in r²SCAN than its usual form) and fcc Pt.", "Our list of phases has no other structure of this formula, so none was compared.", "r²SCAN can give a metal moments that are too large, or that the real one lacks, and can choose the wrong order."], "structure": {"cell": {"a": 4.651, "c": 3.289}, "sites": [["Hf", "2e", 0, 0.5, 0.5], ["Mn", "1a", 0, 0, 0], ["Pt", "1c", 0.5, 0.5, 0]], "relaxed_in": "r²SCAN", "before_relaxation": {"source": "a calculated one from the Alexandria database", "space_group": "P4/mmm", "cell": {"a": 4.505, "c": 3.368}, "sites": [["Hf", "2e", 0, 0.5, 0.5], ["Mn", "1a", 0, 0, 0], ["Pt", "1c", 0.5, 0.5, 0]]}}, "values": {"formation_energy_eV_per_atom": -0.54, "energy_above_hull_meV_per_atom": 155, "cohesive_energy_eV_per_atom": 5.95, "band_gap_eV": 0.0, "states_at_fermi_level_per_eV_per_atom": 0.8, "unenhanced_sommerfeld_coefficient_mJ_per_K2_per_mol_of_atoms": 1.88, "density_g_per_cm3": 14.17, "volume_Å3_per_atom": 17.79, "magnetic_order": "ferromagnetic", "kind_of_order_is_decided_in_this_method": true, "net_moment_μB_per_formula_unit": 2.05, "formation_energy_with_spin_orbit_eV_per_atom": -0.546, "band_gap_with_spin_orbit_eV": 0.0, "states_at_fermi_level_with_spin_orbit_per_eV_per_atom": 0.82, "dimensions_of_bonding": 3, "is_polar": false, "nearest_neighbours_Å": {"Hf–Mn": 2.85, "Hf–Pt": 2.85}, "neighbours": {"Hf": "4 Mn at 2.85 Å, 4 Pt at 2.85 Å and 6 Hf at 3.29 Å", "Mn": "8 Hf at 2.85 Å, 2 Mn at 3.29 Å and 4 Pt at 3.29 Å", "Pt": "8 Hf at 2.85 Å, 2 Pt at 3.29 Å and 4 Mn at 3.29 Å"}, "lowest_mixture_of_other_formulas": [{"formula": "HfMn2", "space_group": "P6_3/mmc", "share_of_atoms": 0.375, "formation_energy_eV_per_atom": -0.192, "structure_is_from": "the Materials Project"}, {"formula": "Hf2Pt", "space_group": "Fd-3m", "share_of_atoms": 0.375, "formation_energy_eV_per_atom": -0.846, "structure_is_by_analogy": true}, {"formula": "HfPt", "space_group": "Cmcm", "share_of_atoms": 0.25, "formation_energy_eV_per_atom": -1.221, "structure_is_from": "the Materials Project"}], "energy_above_that_mixture_meV_per_atom": 155}, "run_times": {"relaxation_and_ground_state": ["The learned potential PET-OMat, first guess at the structure, which DFT may not use (4 atoms): 5 s on 4 vCPUs (AMD EPYC).", "r²SCAN single point, 2 runs (4 atoms, spin-polarised): 18 s (175 k-points) and 26 s (432 k-points, light settings) on 4 vCPUs (Intel Xeon).", "r²SCAN relaxation (4 atoms, 588 k-points, spin-polarised, 6 steps): 27 s on 4 vCPUs (Intel Xeon).", "r²SCAN relaxation, 3 runs (spin-polarised): from 19 s (8 atoms, 252 k-points, 6 steps) to 41 s (4 atoms, 2,744 k-points, 5 steps) on 16 vCPUs (Intel Xeon), summing to 99 s.", "r²SCAN single point, 11 runs (spin-polarised): from 11 s (4 atoms, 432 k-points, light settings) to 60 s (16 atoms, 128 k-points, light settings) on 4 vCPUs (Intel Xeon), summing to 5.5 min.", "r²SCAN single point, 2 runs (16 atoms, spin-polarised, light settings): 34 s (128 k-points) and 35 s (112 k-points) on 16 vCPUs (Intel Xeon).", "r²SCAN single point with band energies (4 atoms, 2,744 k-points, bands at 282 k-points, spin-polarised): 19 s on 16 vCPUs (Intel Xeon).", "r²SCAN single point with density of states (4 atoms, 2,000 k-points, spin-polarised): 42 s on 4 vCPUs (Intel Xeon).", "r²SCAN+SOC single point with density of states (4 atoms, 2,000 k-points): 29 s on 16 vCPUs (Intel Xeon).", "Together these used 87 vCPU-minutes."]}}